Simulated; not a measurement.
{"defect": "a vacancy of P", "place": "8.0 Å into the InP from interface 1, the upper cation-terminated (001) face of InP under Al₂O₃", "stack": "Al₂O₃ on In-terminated InP(001)", "series": ["the P vacancy in a stack of Al₂O₃ on In-terminated InP(001), by its depth at interface 1, the upper cation-terminated (001) face of InP under Al₂O₃"], "model": "The clean cell has 262 atoms and is 11.8 × 11.8 Å in the plane. It repeats 19 Å of InP and 13 Å of amorphous Al₂O₃, with no vacuum. The cell is a periodic stack of 19 Å of InP(001), at its own r²SCAN lattice in the plane, and 13 Å of amorphous Al₂O₃, of about 3.2 g/cm³. The channel's two faces have 34 In–O and 2 In–H bonds. The film has just enough oxygen to close every shell. The learned potentials NEP89 and PET-MAD melted the film and cooled it over about 140 ps, with restraints that kept the faces' chosen bonds, the layers and a small dipole, and kept it from crystallising. It was chosen from several such quenches for a clean gap and a weak field in the channel, in r²SCAN, as Al₂O₃ on cation-terminated In₀.₅Ga₀.₅As(001), whose elements were then changed. r²SCAN made and undid 12 defects in it, to let it settle, and relaxed its atoms and its period. A real interface has many local structures, and this is only one model. The disorder of so small a cell leaves a built-in field of about 0.5 V/nm in the film, in HSE06, which shifts its levels with depth.", "method": "Plane-wave PAW DFT in our DFT code, with waves that fade out about a cutoff of 510 eV and end at 561, the one k-point (¼, ¼, ¼) and 0.01 eV of Gaussian smearing. The meta-GGA r²SCAN and the screened hybrid HSE06 each relaxed all the atoms, at a fixed lattice. The learned potential PET-MAD, which knows no charge, relaxed 70 starts near this site and proposed 24 forms. Rough neutral single points, and then the relaxed states' orbitals, suggested which charges could be stable with the Fermi level between about -0.2 and 1.6 eV on HSE06's scale below. No charge past ±4 was tried, nor past ±2 in a cell that differs from the clean one only by an O atom or an added H. r²SCAN relaxed the likeliest forms, and some that were built by rule, with the charge +3, +2, +1, 0, −1, −2, −3 or −4. In each charge that it held, it also relaxed any new form among the lowest two that another learned potential found from those forms and 32 or more distortions. That search had two rounds, whose starts and forms are counted together, repeats included. The second had more and other distortions, and handed up to twice as many forms to r²SCAN. HSE06 relaxed the lowest of them and further starts, with the charge +2, +1, 0, −1, −2 or −3. Each charge's lowest state was then solved again, in every functional, with a free spin and a search for lower electronic states. A charge counts only if it stays at the defect. Its periodic images are removed by this study's own solution of Komsa and Pasquarello's model, with a Gaussian charge and a fitted dipole between layers of calculated permittivity, lined up at the far atoms. As a check, HSE06 relaxed each state again in a cell of twice the area, without that search. A layer's band edges are calculated apart, in the same functional on a k-mesh, and lined up by the potential at its inner atoms. They are the bulk material's, and lack a thin layer's confinement, though a monolayer's are those of the lone sheet. A crystal's have r²SCAN's shift from spin–orbit coupling, which nothing else has, and a glass's lie in the tails of its bands. No energy has vibrations or temperature.", "known_errors": "Against 10 measured levels of dangling bonds at Si and SiC under SiO₂, HSE06 was 0.58 eV off on average (28% of the gap). That failed our check, as it did no better between like cases than predicting no change. On Si its +1/0 levels were on average 0.31 eV too low (28%), and its 0/−1 levels 0.13 eV too high (12%). On SiC those of a C adatom over a second-layer C, which may not be the measured centre, were 2.01 eV too high (62%). Against 46 measured levels of main-group defects in bulk crystals, placed in the middle of such stacks' channels, HSE06 gave a value for 43, and was 0.13 eV off on average (7% of the gap). That missed our marks, but beat predicting no change between like cases. Against 24 measured levels of transition metals placed likewise, HSE06 was 0.18 eV off on average (13% of the gap). That passed our check. Against 9 measured levels in insulators, which are less surely assigned, HSE06 gave a value for 7, and was 0.54 eV off on average (8% of the insulator's calculated gap), mostly too low. That missed our marks, but beat predicting no change between like cases. Against 36 measured valence offsets at insulators, HSE06 was 0.73 eV off on average (36% of their size), mostly too low. That missed our marks, but beat predicting no change between like cases. HSE06's isotropic hyperfine couplings were a median of 22% from 9 measured ones. That missed our marks, but beat predicting no change between like cases. This stack's HSE06 barrier for electrons from the valence edge of InP into amorphous Al₂O₃, as a mean over its interfaces, is 0.16 eV (4%) over the median of 2 laboratories' measurements, which span 0.6 eV. A 4×4 k-mesh moved r²SCAN's formation energies of seven defects by up to 0.03 eV (about 1%) in a stack on Si that is 12 Å wide, and a Si vacancy's by 0.18 eV (about 5%) in one of 11 Å. The search for forms had one round unless the method says two, and it can miss a lower one, above all in a glass. After one round, a harder search put some charge over 0.1 eV lower in r²SCAN in 18 of 70 random defects, by 0.55 eV on average (19% of those formation energies) and up to 1.3. After two, a third round did so in 8 of 50 others, by 0.47 eV on average (23% of those formation energies) and up to 1.0. A state with fewer than two unpaired electrons had our DFT code's light search for lower electronic states, and its standard one lowered none of 180 such states. In 139 defects, VASP's r²SCAN levels on the same structures differed by 0.02 eV on average (0.8% of the first layer's HSE06 gap).", "notes": ["In charge +1 the atoms ended in different forms in HSE06 and r²SCAN, so part of their difference is one of structure."], "conventions": "Edges, levels and orbitals count from each functional's own valence edge of InP, where that layer comes nearest to the defect. A formation energy has the Fermi level there, and exchanges atoms with black P. A solid element has its r²SCAN structure, a dense k-mesh, and no spin unless it's Cr, Mn, Fe, Co or Ni. Atoms keep their numbers in the clean stack. The near atoms' places count from the defect's centre, with z across the layers. Each is at its periodic image nearest that, so a bond may cross the cell's edge. An IAO charge is an atom's charge in our DFT code's intrinsic atomic orbitals. A distortion includes any shift of whole layers against each other, which so small a cell can exaggerate.", "the_site_in_the_clean_stack_in_HSE06": {"atoms": [{"atom": "P57", "bonds_angstrom": ["In 2.545", "In 2.551", "In 2.558", "In 2.561"], "bond_angles_degrees": [108.6, 108.8, 109.0, 109.4, 110.4, 110.5], "iao_charge": -0.32}], "distances_between_its_neighbours_angstrom": [4.14, 4.15, 4.16, 4.17, 4.2, 4.21]}, "band_edges_eV": {"HSE06": {"InP": {"valence": 0.0, "conduction": 1.32}, "amorphous Al₂O₃": {"valence": -1.79, "conduction": 3.65}}, "HISS": {"InP": {"valence": 0.0, "conduction": 1.7}, "amorphous Al₂O₃": {"valence": -2.26, "conduction": 4.25}}, "TASK": {"InP": {"valence": 0.0, "conduction": 1.78}, "amorphous Al₂O₃": {"valence": -1.33, "conduction": 4.79}}, "r²SCAN": {"InP": {"valence": 0.0, "conduction": 1.0}, "amorphous Al₂O₃": {"valence": -1.22, "conduction": 3.15}}, "G₀W₀ from HSE06, in the bulk crystal, on HSE06's scale, with no like correction to the defect's levels": {"known_error": "G₀W₀'s edges aren't shown to be better than the hybrids'. It has no vertex terms or vibrations, its gap of Si is 1.41 eV, or 26% over the 1.12 measured at room temperature, and a start from r²SCAN made seven crystals' gaps 6 to 15% narrower.", "InP": {"valence": -0.57, "conduction": 0.9}}}, "lowest held charges as the Fermi level rises through the gap of InP": {"HSE06": ["+1", "−1"], "HISS": ["+1", "−1"], "TASK": ["+1", "−1"], "r²SCAN": ["+1", "−1"]}, "charge_transition_levels": [{"charges": "+1/0", "eV": {"HSE06": 1.12, "HISS": 1.37, "TASK": 0.83, "r²SCAN": 0.84}, "against InP": {"in the gap": ["HSE06", "HISS", "TASK", "r²SCAN"]}, "in_HSE06": {"both_charges_can_be_the_lowest": false, "mass_weighted_distortion_angstrom_root_u": 13.5, "note": "The two charges differ in their bonds, so the distortion and any relaxation energy include that rebonding, which may have a barrier.", "from the edges of InP, eV": {"over_valence": 1.12, "under_conduction": 0.2}, "from the edges of amorphous Al₂O₃, eV": {"over_valence": 2.9, "under_conduction": 2.53}, "at the fixed atoms of charge +1": {"vertical_level_eV": 1.65, "relaxation_energy_eV": 0.53}, "at the fixed atoms of charge 0": {"vertical_level_eV": 0.78, "relaxation_energy_eV": 0.34}, "eV in a cell of twice the area": 1.16}}, {"charges": "+1/−1", "eV": {"HSE06": 1.05, "HISS": 1.31, "TASK": 0.76, "r²SCAN": 0.77}, "against InP": {"in the gap": ["HSE06", "HISS", "TASK", "r²SCAN"]}, "in_HSE06": {"both_charges_can_be_the_lowest": true, "mass_weighted_distortion_angstrom_root_u": 16.2, "note": "The two charges differ in their bonds, so the distortion and any relaxation energy include that rebonding, which may have a barrier.", "from the edges of InP, eV": {"over_valence": 1.05, "under_conduction": 0.27}, "from the edges of amorphous Al₂O₃, eV": {"over_valence": 2.84, "under_conduction": 2.6}, "eV in a cell of twice the area": 1.02}}, {"charges": "0/−1", "eV": {"HSE06": 0.99, "HISS": 1.26, "TASK": 0.69, "r²SCAN": 0.71}, "against InP": {"in the gap": ["HSE06", "HISS", "TASK", "r²SCAN"]}, "in_HSE06": {"both_charges_can_be_the_lowest": false, "note": "The two charges differ in their bonds, so the distortion and any relaxation energy include that rebonding, which may have a barrier.", "from the edges of InP, eV": {"over_valence": 0.99, "under_conduction": 0.33}, "from the edges of amorphous Al₂O₃, eV": {"over_valence": 2.78, "under_conduction": 2.66}, "at the fixed atoms of charge 0": {"vertical_level_eV": 1.57, "relaxation_energy_eV": 0.59}, "at the fixed atoms of charge −1": {"vertical_level_eV": 0.52, "relaxation_energy_eV": 0.47}, "eV in a cell of twice the area": 0.88}}], "U = E(q+1) + E(q−1) − 2E(q), in eV, by q": {"0": {"HSE06": -0.13, "HISS": -0.1, "TASK": -0.14, "r²SCAN": -0.13}, "−1": {"r²SCAN": 0.82}}, "charge_states": [{"charge": "+1", "formation_energy_eV": {"HSE06": 1.92, "HISS": 2.11, "r²SCAN": 2.1}, "in_HSE06": {"net_spin_moment_mu_B": 0, "atoms": [{"atom": "In66", "bonds_angstrom": {"P73": 2.585, "P74": 2.59, "P58": 2.666}, "bond_angles_degrees": [99.0, 100.1, 103.4], "iao_charge": 0.15, "iao_charge_in_the_clean_stack": 0.32}, {"atom": "In52", "bonds_angstrom": {"P60": 2.497, "P42": 2.502, "P43": 2.512}, "bond_angles_degrees": [114.1, 115.8, 116.1], "iao_charge": 0.38, "iao_charge_in_the_clean_stack": 0.32}, {"atom": "In67", "bonds_angstrom": {"P75": 2.581, "P78": 2.583, "P64": 2.647}, "bond_angles_degrees": [102.0, 102.1, 106.3], "iao_charge": 0.19, "iao_charge_in_the_clean_stack": 0.32}, {"atom": "In49", "bonds_angstrom": {"P62": 2.496, "P41": 2.503, "P46": 2.505}, "bond_angles_degrees": [115.7, 116.7, 117.3], "iao_charge": 0.4, "iao_charge_in_the_clean_stack": 0.32}], "distances_across_the_defect_angstrom": {"In66–In67": 3.41, "In66–In52": 4.09, "In52–In67": 4.22, "In66–In49": 4.22, "In67–In49": 4.34, "In52–In49": 4.75}, "largest_move_of_a_host_atom_angstrom": {"within 5 Å": 0.43, "beyond": 0.1}, "localised_orbitals": [{"eV": -0.58, "spin": "both", "filling": 1.0, "share_on_the_near_atoms": 0.41, "largest_shares": {"In66": 0.1, "In67": 0.09, "P16": 0.04, "P73": 0.03}}, {"eV": 1.58, "spin": "both", "filling": 0.0, "share_on_the_near_atoms": 0.6, "largest_shares": {"In52": 0.24, "In49": 0.06, "P60": 0.05, "In67": 0.04}}, {"eV": 1.63, "spin": "both", "filling": 0.0, "share_on_the_near_atoms": 0.65, "largest_shares": {"In49": 0.22, "In67": 0.1, "In66": 0.05, "P41": 0.05}}, {"eV": 1.8, "spin": "both", "filling": 0.0, "share_on_the_near_atoms": 0.7, "largest_shares": {"In66": 0.2, "In67": 0.15, "P64": 0.06, "P58": 0.06}}], "included_correction_for_periodic_images_eV": 0.05, "near_atoms_angstrom": {"In66": [1.2, -1.17, 1.35], "In67": [-1.21, 1.23, 1.45], "In52": [1.68, 1.62, -1.6], "In49": [-1.69, -1.73, -1.68], "P64": [-2.81, 2.82, 0.06], "P58": [2.84, -2.83, 0.06], "P73": [-0.01, -2.84, 2.91], "P74": [2.92, -0.03, 2.91], "P43": [-0.02, 2.91, -2.93], "P78": [-2.88, -0.03, 2.97], "P75": [0.02, 2.92, 2.97], "P42": [2.96, -0.06, -2.93], "P46": [-2.94, 0.01, -2.97], "P60": [3.01, 2.95, 0.05], "P62": [-2.95, -3.01, 0.05], "P41": [0.05, -3.0, -2.97], "In35": [-1.42, 1.42, -4.5]}}, "change of HSE06's formation energy in a cell of twice the area, eV": 0.05, "higher_forms_without_the_electronic_search": {"r²SCAN": [{"eV_higher": 0.04, "net_spin_moment_mu_B": 0}, {"eV_higher": 0.07, "net_spin_moment_mu_B": 0}]}}, {"charge": "0", "formation_energy_eV": {"HSE06": 3.03, "HISS": 3.48, "r²SCAN": 2.94}, "in_HSE06": {"net_spin_moment_mu_B": 1, "atoms": [{"atom": "In66", "bonds_angstrom": {"P58": 2.618, "P74": 2.661, "P73": 2.693, "In52": 3.199}, "bond_angles_degrees": [94.2, 97.5, 98.0, 99.8, 100.7, 155.9], "iao_charge": 0.15, "iao_charge_in_the_clean_stack": 0.32}, {"atom": "In52", "bonds_angstrom": {"P60": 2.574, "P42": 2.58, "P43": 2.65, "In66": 3.199}, "bond_angles_degrees": [98.1, 100.6, 101.9, 102.0, 107.7, 143.4], "iao_charge": 0.18, "iao_charge_in_the_clean_stack": 0.32}, {"atom": "In67", "bonds_angstrom": {"P64": 2.505, "P78": 2.506, "P75": 2.512}, "bond_angles_degrees": [115.6, 116.0, 117.3], "iao_charge": 0.4, "iao_charge_in_the_clean_stack": 0.32}, {"atom": "In49", "bonds_angstrom": {"P62": 2.57, "P41": 2.59, "P46": 2.61}, "bond_angles_degrees": [104.2, 105.5, 108.0], "iao_charge": 0.17, "iao_charge_in_the_clean_stack": 0.32}], "distances_across_the_defect_angstrom": {"In66–In52": 3.2, "In66–In49": 3.52, "In52–In49": 3.91, "In66–In67": 4.13, "In52–In67": 4.32, "In67–In49": 4.4}, "new_bonds_angstrom": {"In52–In66": 3.2}, "largest_move_of_a_host_atom_angstrom": {"within 5 Å": 0.6, "beyond": 0.17}, "hirshfeld_spins": {"In49": 0.29, "In52": 0.14, "P62": 0.06, "In66": 0.06}, "hyperfine_couplings_MHz": [{"atom": "In49", "isotope": "In-115", "isotropic": 3035.4, "principal_values": [2952.7, 2957.7, 3195.6]}, {"atom": "In52", "isotope": "In-115", "isotropic": 1591.0, "principal_values": [1552.3, 1561.8, 1658.7]}, {"atom": "In66", "isotope": "In-115", "isotropic": -272.4, "principal_values": [-298.1, -281.8, -237.3]}, {"atom": "P62", "isotope": "P-31", "isotropic": 217.3, "principal_values": [198.5, 202.3, 250.9]}], "localised_orbitals": [{"eV": 0.86, "spin": "up", "filling": 1.0, "share_on_the_near_atoms": 0.71, "largest_shares": {"In49": 0.24, "In52": 0.12, "In66": 0.06, "P62": 0.06}}, {"eV": 1.53, "spin": "down", "filling": 0.0, "share_on_the_near_atoms": 0.63, "largest_shares": {"In49": 0.19, "In52": 0.13, "In66": 0.06, "P62": 0.05}}, {"eV": 1.79, "spin": "up", "filling": 0.0, "share_on_the_near_atoms": 0.56, "largest_shares": {"In67": 0.14, "In52": 0.08, "In66": 0.07, "In49": 0.05}}, {"eV": 1.87, "spin": "down", "filling": 0.0, "share_on_the_near_atoms": 0.57, "largest_shares": {"In67": 0.18, "In49": 0.07, "In52": 0.05, "In66": 0.05}}], "included_correction_for_periodic_images_eV": 0.0, "near_atoms_angstrom": {"In66": [1.27, -1.12, 1.0], "In52": [1.49, 1.2, -1.18], "In49": [-1.35, -1.49, -1.32], "In67": [-1.68, 1.68, 1.72], "P73": [0.03, -2.73, 2.77], "P43": [0.06, 2.76, -2.78], "P74": [2.88, -0.04, 2.83], "P46": [-2.87, -0.06, -2.88], "P58": [2.9, -2.9, -0.02], "P42": [2.94, -0.05, -2.9], "P64": [-2.96, 2.95, -0.02], "P60": [3.0, 2.92, 0.01], "P41": [0.01, -2.98, -2.94], "P62": [-2.95, -3.0, 0.0], "P78": [-2.97, -0.05, 2.99], "P75": [0.03, 3.0, 2.99], "In35": [-1.41, 1.4, -4.41]}}, "change of HSE06's formation energy in a cell of twice the area, eV": 0.1, "higher_forms_without_the_electronic_search": {"HSE06": [{"eV_higher": 0.07, "net_spin_moment_mu_B": 1, "new_bonds_angstrom": {"In52–In66": 3.18}}], "r²SCAN": [{"eV_higher": 0.08, "net_spin_moment_mu_B": 1}, {"eV_higher": 0.11, "net_spin_moment_mu_B": 1}]}}, {"charge": "−1", "formation_energy_eV": {"HSE06": 4.02, "HISS": 4.74, "r²SCAN": 3.65}, "in_HSE06": {"net_spin_moment_mu_B": 0, "atoms": [{"atom": "In66", "bonds_angstrom": {"P74": 2.58, "P58": 2.586, "P73": 2.746, "In52": 3.068}, "bond_angles_degrees": [96.9, 97.1, 101.6, 101.9, 107.2, 148.0], "iao_charge": 0.18, "iao_charge_in_the_clean_stack": 0.32}, {"atom": "In52", "bonds_angstrom": {"P60": 2.568, "P42": 2.575, "P43": 2.745, "In66": 3.068}, "bond_angles_degrees": [97.6, 98.2, 101.2, 102.0, 108.6, 146.1], "iao_charge": 0.17, "iao_charge_in_the_clean_stack": 0.32}, {"atom": "In67", "bonds_angstrom": {"P78": 2.585, "P64": 2.587, "P75": 2.77, "In49": 3.109}, "bond_angles_degrees": [95.9, 97.3, 101.3, 101.7, 109.4, 148.3], "iao_charge": 0.19, "iao_charge_in_the_clean_stack": 0.32}, {"atom": "In49", "bonds_angstrom": {"P62": 2.572, "P46": 2.589, "P41": 2.751, "In67": 3.109}, "bond_angles_degrees": [97.5, 97.5, 101.1, 101.6, 109.9, 146.8], "iao_charge": 0.17, "iao_charge_in_the_clean_stack": 0.32}], "distances_across_the_defect_angstrom": {"In66–In52": 3.07, "In67–In49": 3.11, "In66–In67": 3.79, "In66–In49": 3.82, "In52–In67": 3.86, "In52–In49": 3.89}, "new_bonds_angstrom": {"In49–In67": 3.11, "In52–In66": 3.07}, "largest_move_of_a_host_atom_angstrom": {"within 5 Å": 0.58, "beyond": 0.19}, "localised_orbitals": [{"eV": 0.61, "spin": "both", "filling": 1.0, "share_on_the_near_atoms": 0.72, "largest_shares": {"In49": 0.11, "In52": 0.11, "In67": 0.09, "In66": 0.08}}, {"eV": 2.01, "spin": "both", "filling": 0.0, "share_on_the_near_atoms": 0.49, "largest_shares": {"In67": 0.12, "In49": 0.1, "P75": 0.04, "P41": 0.04}}, {"eV": 2.1, "spin": "both", "filling": 0.0, "share_on_the_near_atoms": 0.41, "largest_shares": {"In66": 0.09, "In52": 0.08, "P43": 0.03, "In67": 0.03}}], "included_correction_for_periodic_images_eV": 0.03, "near_atoms_angstrom": {"In66": [1.57, -1.08, 1.08], "In67": [-1.57, 1.05, 1.12], "In52": [1.6, 1.1, -1.08], "In49": [-1.58, -1.15, -1.09], "P43": [0.1, 2.71, -2.71], "P73": [0.09, -2.71, 2.73], "P75": [-0.11, 2.73, 2.75], "P41": [-0.08, -2.77, -2.73], "P64": [-2.96, 2.91, -0.02], "P46": [-2.97, 0.01, -2.94], "P42": [3.0, -0.04, -2.92], "P58": [2.98, -2.95, -0.02], "P74": [3.02, -0.01, 2.93], "P78": [-2.98, -0.07, 2.97], "P60": [3.03, 2.92, 0.02], "P62": [-2.98, -3.0, 0.02], "In35": [-1.41, 1.44, -4.37]}}, "change of HSE06's formation energy in a cell of twice the area, eV": -0.01, "higher_forms_without_the_electronic_search": {"r²SCAN": [{"eV_higher": 0.04, "net_spin_moment_mu_B": 0, "new_bonds_angstrom": {"In49–In66": 3.06, "In52–In67": 3.11}}, {"eV_higher": 0.13, "net_spin_moment_mu_B": 0, "new_bonds_angstrom": {"In49–In52": 3.08, "In66–In67": 3.13}}, {"eV_higher": 0.29, "net_spin_moment_mu_B": 0, "new_bonds_angstrom": {"In49–In66": 3.04, "In52–In66": 3.03}}]}}], "to_add_to_HSE06's_formation_energies_eV": {"with P from InP that is in equilibrium with the element In": -0.67}, "HSE06's levels beyond that range, without the electronic search, eV": {"−1/−2": 1.85, "−1/−3": 1.8}, "charges_tried_and_not_held": {"HSE06": {"+2": "the charge or a change of bonds went elsewhere in the stack"}, "r²SCAN": {"+3": "the charge or a change of bonds went elsewhere in the stack", "+2": "the charge or a change of bonds went elsewhere in the stack", "−4": "an electron lay in the stack's own empty states, wholly or in part"}}, "agreement_of_the_functionals": {"formation_energies_of_one_sign": "3 of 3"}, "run_times": ["r²SCAN relaxation in our DFT code (262 atoms): 101 s on 16 vCPUs (AMD EPYC).", "search of the defect's forms with the learned potential PET-MAD, 2 runs (261 atoms): 391 to 398 s each on 16 vCPUs (AMD EPYC).", "r²SCAN single point with a search for lower states in our DFT code (262 atoms): 168 s on 16 vCPUs (AMD EPYC).", "r²SCAN rough single points on the proposed forms in our DFT code, 3 runs (261 atoms): 177 to 229 s each on 16 vCPUs (Intel Xeon 6975P-C, Intel Xeon Platinum 8488C).", "r²SCAN relaxation in our DFT code, 47 runs (261 atoms): 12 to 49 s each on one H100.", "relaxations with a learned potential, and not DFT, 10 runs (261 atoms): 6 to 19 s each on one shared H100.", "r²SCAN single point with a search for lower states in our DFT code, 6 runs (261 atoms): 14 to 19 s each on one H100.", "HSE06 relaxation in our DFT code (262 atoms): 233 s on 32 vCPUs (AMD EPYC).", "HSE06 single point with a search for lower states in our DFT code (262 atoms): 54 s on one H200.", "HSE06 relaxation in our DFT code, 14 runs (261 to 523 atoms): 18 to 123 s each on one H100.", "HSE06 single point with a search for lower states in our DFT code, 7 runs (261 atoms): 45 to 69 s each on one H100.", "HISS single point with a search for lower states in our DFT code, 3 runs (261 atoms): 61 to 62 s each on one H100.", "HISS single point with a search for lower states in our DFT code (262 atoms): 61 s on one H200.", "TASK single point with a search for lower states in our DFT code, 3 runs (261 atoms): 20 to 23 s each on one H100.", "TASK single point with a search for lower states in our DFT code (262 atoms): 163 s on 16 vCPUs (AMD EPYC).", "HSE06 relaxation in our DFT code (524 atoms): 54 s on one H200."]}